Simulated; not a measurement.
{"formula": "Ca2Pt4SnSb3", "space_group": "P-4m2", "property": "electric field gradients and quadrupole couplings", "method": {"name": "r²SCAN", "program": "dft", "known_error": "In our tests on 74 crystals, 83 quadrupole couplings of various elements lay typically 10% from the measured ones, and within 25% four times in five, though small ones can be far off."}, "notes": ["Spin–orbit coupling is left out, which can move the gradients at and beside Pt, Sn and Sb. In our tests it moved some heavy elements' by next to nothing, and Bi's in Bi₂Se₃ by over half."], "caution": "Some of these results are doubtful; see the notes after them.", "values": {"sites": null}, "structure": {"cell": {"a": 4.572, "c": 10.76}, "sites": [["Ca", "2g", 0, 0.5, 0.2333], ["Pt", "1a", 0, 0, 0], ["Pt", "1b", 0.5, 0.5, 0], ["Pt", "2g", 0, 0.5, 0.6304], ["Sn", "1c", 0.5, 0.5, 0.5], ["Sb", "1d", 0, 0, 0.5], ["Sb", "2g", 0, 0.5, 0.8708]], "relaxed_in": "r²SCAN", "starting_structure": "a calculated one from the Alexandria database"}, "ground_state": {"method": "r²SCAN", "program": "dft", "energy_above_hull_meV_per_atom": 93, "magnetic_order": "none"}, "notes_on_the_results": {"notes": ["The gradients are for atoms at rest. Vzz is the tensor's principal value of largest size, in 10²¹ V/m², and η its asymmetry. A site's number counts its element's sites in the structure's order. None is given as a value, since a gradient at Pt didn't settle.", "The gradient at Pt1 didn't settle, since its Vzz of about −0.76 changes by 0.36 on a coarser mesh of k-points.", "At Pt2, Vzz = −1.29 along c and η = 0. A coarser mesh of k-points changes it by 6%.", "At Pt3, Vzz = −6.62 along c (towards a neighbouring Sb) and η = 0.23.", "By Löwdin's projections, Pt2's d orbitals hold 9.17 electrons, and dxy + dx²−y² − (dxz + dyz)/2 − dz² is +0.01, with z along the axis of Vzz; Pt3's d orbitals hold 9.11 electrons, and dxy + dx²−y² − (dxz + dyz)/2 − dz² is −0.03, with z along the axis of Vzz. These counts move charge from anions to cations, so they compare only between sites with like neighbours, and to about 0.03 electron. A positive imbalance makes Vzz more positive, but uneven p orbitals, which aren't counted, often outweigh it.", "Vzz at other sites: Ca +0.37 (with η = 0.95, so of unsure sign), Sn −12.2, Sb1 −11.3, Sb2 +1.49.", "At another element's site that isn't called unsure, a coarser mesh of k-points may change the gradient by up to a quarter, or by 0.04 × 10²¹ V/m² where it is small."]}, "run_times": {"this_property": ["r²SCAN single point with electric field gradients (10 atoms, 1,690 k-points, 800 eV cutoff): 1.9 min on 16 vCPUs (Intel Xeon).", "r²SCAN single point with electric field gradients (10 atoms, 784 k-points, 800 eV cutoff): 4.7 min on 4 vCPUs (Intel Xeon).", "r²SCAN single point (10 atoms, 384 k-points): 75 s on 4 vCPUs (Intel Xeon).", "Together these used 54 vCPU-minutes."]}}